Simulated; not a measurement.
{"subject": "A step of wet etching: the Si–H bond of Si–H on the dimer of a nine-atom cage cut from Si(100) and capped with H, attacked in water by HF with H₃O⁺, with 3 further water molecules", "context": "The cluster is a free molecule that stands for one site of silicon, with no lattice to hold it. The etchant is met in acidified HF. Clusters and etchants are crossed systematically, so this needn't be a workable etch, and one step's rate isn't a film's etch rate.", "cluster_smiles": "[SiH2]1[SiH]2[SiH2][SiH]3[SiH2][SiH]1[SiH2][Si:1]3([H:2])[SiH2]2", "etchant_smiles": "[FH:3].[OH3+]", "numbered_atoms": "1 is the centre, 2 leaves it, and 3 or an atom like it attacks. Protons on N, O, S and halogens are free to move, so the names are of the starting forms.", "total_charge": 1, "method": {"search": "A learned potential (OrbMol-v2), with a correction for the solvent that we fitted to DFT, searched at random for the complexes, intermediates and saddles, with protons passing directly or by way of the other molecules. It kept only paths on which the named etchant breaks the named bond, though a water may bind the centre too, and which leave the cluster's other bonds whole. So an attack by another of the molecules, on another bond or on a capping group may be faster. Most of that search ran on a quicker network that we taught to copy the potential, which then refined the lowest. All structures are closed shells, so no path by way of radicals, or of the solid's own electrons and holes, was searched.", "structures_and_vibrations": "B3LYP-D4 in PySCF, in a C-PCM continuum of water with SMD's radii (but at least 2 Å for metals), then converged the lowest candidates, followed each saddle downhill to both its ends by relaxations in short steps, and gave the vibrations, by differences of its forces. Its basis is def2-SVP on H to F, and def2-TZVP on heavier atoms without the main groups' f functions, with diffuse functions on N, chalcogens and halogens. Every structure, vibration and energy here is from DFT or beyond. ", "energies": "Final energies are single points by PySCF, in the def2-TZVPD basis with density fitting, in SMD's continuum of water at 25 °C, with SMD18's radii for Br and I and at least 2 Å for each metal. Elements past Kr have def2's scalar-relativistic core potentials, and there is no other relativity, no spin–orbit coupling and no counterpoise correction. The second continuum is C-PCM, with 1.2 times the van der Waals radii (1.32 Å for H, and at least 2.4 Å for metals) and no surface tensions. The values in a vacuum are on the same structures. There most ions with two or more negative charges don't bind their last electrons, which only the basis holds in. CCSD(T) is a composite estimate of its basis limit in a vacuum, with ωB97M-V's solvation energy added: Hartree–Fock in quadruple zeta, MP2's correlation extrapolated from triple and quadruple zeta (both by PySCF), and Psi4's DLPNO-CCSD(T) less its local MP2 in triple zeta, with its normal cut-offs, but for a tight one on pairs and looser ones on triples. The bases are jun-cc-pV(n+d)Z for H, B to F and Al to Cl, cc-pwCVnZ for the d block, and aug-cc-pwCVnZ less its highest diffuse shell for the heavier p block, with core potentials from Cu on. The d block's outer cores and the heavier p block's d shells are correlated, and other cores are frozen. On 14 small reactions of ours, the local approximation was 0.014 eV (0.6% of their mean size) from canonical CCSD(T) on average, and at most 0.04 eV (3%), and bound every complex a little too weakly.", "charges_and_bond_orders": "Charges, Wiberg's bond orders (both in intrinsic atomic orbitals) and frontier levels are ωB97M-V's in SMD. Atoms are numbered by their lines in that point's own structure, and angles are in degrees.", "free_energies": "A free energy adds to each method's energy the zero-point and thermal terms of a rigid rotor and harmonic oscillator, with Grimme's free-rotor entropy for soft modes, at 1 mol/L. Each state is the lowest arrangement that was found for it, with no symmetry number or entropy of conformers, so values are for one bond. Changes of conformer and of hydrogen bonds, the moves of protons away from an intermediate's centre or within the reactants' and products' complexes, and a metal's uptake of water are all taken to be fast.", "barriers_and_rates": "The barrier is the largest rise in free energy along the path, from the separate reactants, their complex, or any intermediate that is reached before that rise's top. B3LYP-D4, with estimated thermal terms, judges which minima off the path are so reached. But where such a minimum seemed deep enough to raise the barrier, and its way in lay within about 30 kJ/mol of that top, ωB97M-V at 25 °C settles it for all methods. Every method's barrier is along the path that is lowest by ωB97M-V, which needn't be its own lowest. Rates are Eyring's, with no tunnelling or recrossing. The continuum is that of pure water at 25 °C at every temperature, which is a rough stand-in for a hot or concentrated bath, and its own entropy is counted in the energy. Bringing molecules together costs a gas's entropy here, so a barrier from the separate reactants probably grows too fast with temperature, by roughly 15 kJ/mol in 100 K, and these rates give no reliable activation energy."}, "known_errors": "These calculations missed their check against measurements, in every method. On 31 measured rates of molecules in water, ωB97M-V's barriers are 13 kJ/mol (17%) off on average, which is over a hundredfold in rate. It orders 49 of 53 clearly different pairs of molecules' rates rightly, but its differences are about as far off as the measured ones are large. Against 19 etch rates of Si, Ge and their compounds, each taken as one site's barrier, it's 27 kJ/mol (30%) off, and orders only 16 of 21 clear pairs rightly, so it doesn't predict selectivities. Its 22 activation energies are 30 kJ/mol (51%) too low on average. No molecule tested an oxidation, fluoride's attack on Si, or any bond of Si or Ge but Si–O, and nothing tested HfO₂, ZrO₂, a low-k film or any III–V compound but AlN. For Si–Si and Si–H bonds, ωB97M-V's barriers are 4 kJ/mol (5%) off on average against five etch rates of silicon, in baths with no oxidant. In our own tests, three new searches in place of the one, with an earlier and less thorough way of following them up, moved 102 barriers by 4 kJ/mol (6%) on average, 13 of them by over 10, and by at most 26. Converging and vibrating the structures again in a triple-zeta basis on every atom moved 21 smaller cases' barriers by 1.2 kJ/mol (1.4%) on average, and by at most 4. The forces leave out the grid's response. Adding it, on a finer grid, moved 34 structures' free energies by 0.3 kJ/mol on average (0.4% of a typical barrier), and by at most 3.", "separate_reactants": {"about": "The zero of every level is the cluster alone at 1 mol/L, and the etchant together with its waters at 1 mol/L, each in the continuum. That leaves out the coming together of HF and H₃O⁺ from a dilute bath, whose free energy is +21 kJ/mol by ωB97M-V at 1 mol/L, from three waters round each.", "cluster": {"centre": "Si8", "centre's_charge": 0.04, "centre's_neighbours": [{"atoms": "Si8–H21", "group": "H, which leaves", "length_ang": 1.489, "bond_order": 0.96, "charge": -0.08}, {"atoms": "Si8–Si4", "group": "SiH(Si)(Si)", "length_ang": 2.376, "bond_order": 0.98, "charge": 0.05, "angle_from_the_leaving_atom": 114}, {"atoms": "Si8–Si7", "group": "SiH₂(Si)", "length_ang": 2.353, "bond_order": 0.99, "charge": 0.24, "angle_from_the_leaving_atom": 114}, {"atoms": "Si8–Si9", "group": "SiH₂(Si)", "length_ang": 2.353, "bond_order": 0.99, "charge": 0.24, "angle_from_the_leaving_atom": 114}], "highest_filled_eV": -8.945, "lowest_empty_eV": 0.28}, "etchant_with_its_waters": {"molecules": "HF + H₃O⁺ + 3 H₂O", "highest_filled_eV": -12.274, "imaginary_modes_counted_as_real_per_cm": ["30i"]}}, "mechanism": "direct: no adduct of the new group was found to lie on the path", "lowest_path_found": [{"point": "the reactants' complex", "molecules": "Si₉H₁₄ + HF + H₃O⁺ + 3 H₂O", "free_energy_at_25_C_kJ_per_mol": {"ωB97M-V": 28.2, "PBE0-D3(BJ)": 26.5, "r²SCAN-D4": 29.6, "LC-ωPBE-D3(BJ)": 25.9, "ωB97M-V in C-PCM": 35.5}, "energy_without_thermal_terms_by_ωB97M-V_kJ_per_mol": -23.5, "centre": "Si8", "centre's_charge": 0.05, "centre's_neighbours": [{"atoms": "Si8–H9", "group": "H, which leaves", "length_ang": 1.488, "bond_order": 0.96, "charge": -0.08}, {"atoms": "Si8–Si4", "group": "SiH(Si)(Si)", "length_ang": 2.374, "bond_order": 0.98, "charge": 0.04, "angle_from_the_leaving_atom": 114}, {"atoms": "Si8–Si7", "group": "SiH₂(Si)", "length_ang": 2.354, "bond_order": 0.99, "charge": 0.24, "angle_from_the_leaving_atom": 114}, {"atoms": "Si8–Si10", "group": "SiH₂(Si)", "length_ang": 2.354, "bond_order": 0.99, "charge": 0.24, "angle_from_the_leaving_atom": 114}]}, {"point": "saddle 1", "what": "Between the two ends of its descents, Si8–F11 forms, Si8–H9 breaks and H37 moves from F11 to H9.", "unstable_mode_per_cm": "914i", "that_mode_mostly_changes": ["H9–H37"], "free_energy_at_25_C_kJ_per_mol": {"ωB97M-V": 137.6, "PBE0-D3(BJ)": 130.3, "r²SCAN-D4": 124.4, "LC-ωPBE-D3(BJ)": 145.4, "ωB97M-V in C-PCM": 155.5}, "energy_without_thermal_terms_by_ωB97M-V_kJ_per_mol": 81.6, "centre": "Si8", "centre's_charge": 0.52, "centre's_neighbours": [{"atoms": "Si8–H9", "group": "H, which leaves", "length_ang": 1.695, "bond_order": 0.42, "charge": -0.27}, {"atoms": "Si8–Si4", "group": "SiH(Si)(Si)", "length_ang": 2.38, "bond_order": 0.93, "charge": 0.0, "angle_from_the_leaving_atom": 87}, {"atoms": "Si8–Si7", "group": "SiH₂(Si)", "length_ang": 2.369, "bond_order": 0.93, "charge": 0.21, "angle_from_the_leaving_atom": 86}, {"atoms": "Si8–Si10", "group": "SiH₂(Si)", "length_ang": 2.426, "bond_order": 0.82, "charge": 0.12, "angle_from_the_leaving_atom": 172}, {"atoms": "Si8–F11", "group": "F", "length_ang": 1.723, "bond_order": 0.47, "charge": -0.58, "hydrogen_bonds_accepted": 1, "angle_from_the_leaving_atom": 81}], "other_changing_bonds": [{"atoms": "H9–H37", "length_ang": 1.058, "bond_order": 0.31}, {"atoms": "F11–H37", "length_ang": 2.572, "bond_order": 0}]}, {"point": "the products' complex", "molecules": "Si₉H₁₃F + H₃O⁺ + H₂ + 3 H₂O", "free_energy_at_25_C_kJ_per_mol": {"ωB97M-V": -33.6, "PBE0-D3(BJ)": -18.3, "r²SCAN-D4": -23.7, "LC-ωPBE-D3(BJ)": -26.8, "ωB97M-V in C-PCM": -31.5}, "energy_without_thermal_terms_by_ωB97M-V_kJ_per_mol": -65.9, "centre": "Si8", "centre's_charge": 0.58, "centre's_neighbours": [{"atoms": "Si8–H9", "group": "H₂, which leaves", "length_ang": 6.202, "bond_order": 0, "charge": 0.01}, {"atoms": "Si8–Si4", "group": "SiH(Si)(Si)", "length_ang": 2.379, "bond_order": 0.94, "charge": 0.01}, {"atoms": "Si8–Si7", "group": "SiH₂(Si)", "length_ang": 2.353, "bond_order": 0.96, "charge": 0.21}, {"atoms": "Si8–Si10", "group": "SiH₂(Si)", "length_ang": 2.353, "bond_order": 0.96, "charge": 0.21}, {"atoms": "Si8–F11", "group": "F", "length_ang": 1.657, "bond_order": 0.59, "charge": -0.57, "hydrogen_bonds_accepted": 1}], "imaginary_modes_counted_as_real_per_cm": ["101i", "56i"]}], "barrier": {"at_25_C_kJ_per_mol": {"ωB97M-V": 137.6, "PBE0-D3(BJ)": 130.3, "r²SCAN-D4": 124.4, "LC-ωPBE-D3(BJ)": 145.4, "ωB97M-V in C-PCM": 155.5}, "range_over_the_methods_kJ_per_mol": 31.1, "that_range_as_percent_of_ωB97M-V's_barrier": 23, "by_ωB97M-V_it_runs": "from the separate reactants to saddle 1", "its_parts_by_ωB97M-V_kJ_per_mol": {"energy_in_a_vacuum": 106.4, "the_continuum": -24.8, "zero_point_energy": 1.7, "thermal_enthalpy": 2.5, "minus_T_times_entropy": 51.7}, "the_same_rise_by_the_structures'_B3LYP-D4_kJ_per_mol": 154.7}, "rates": [{"celsius": 25, "barrier_by_ωB97M-V_kJ_per_mol": 137.6, "log10_of_the_rate_per_second_with_1_mol_per_L_of_etchant_with_its_parts_together": {"ωB97M-V": -11.3, "PBE0-D3(BJ)": -10.0, "r²SCAN-D4": -9.0, "LC-ωPBE-D3(BJ)": -12.7, "ωB97M-V in C-PCM": -14.4}}, {"celsius": 80, "barrier_by_ωB97M-V_kJ_per_mol": 147.7, "log10_of_the_rate_per_second_with_1_mol_per_L_of_etchant_with_its_parts_together": {"ωB97M-V": -9.0, "PBE0-D3(BJ)": -7.9, "r²SCAN-D4": -7.0, "LC-ωPBE-D3(BJ)": -10.1, "ωB97M-V in C-PCM": -11.6}}], "net_reaction": {"about": "That bond's reaction with the neutral reagent, between separate molecules in the continuum with no explicit water, each at 1 mol/L but for water, which is pure. Against eight measured equilibria, ωB97M-V's net reactions are 28 kJ/mol (109%) too favourable for the four in which HF replaces a borate's OH, and 6 (47%) off on average for the rest. Against the NBS tables (Wagman et al., J. Phys. Chem. Ref. Data 11, Suppl. 2, 1982), ωB97M-V in SMD hydrates a lone HF 14 kJ/mol (43%) too weakly, and a water 4 kJ/mol (16%) too strongly, which by itself makes the side with HF too high.", "smiles": "F + [SiH2]1[SiH]2[SiH2][SiH]3[SiH2][SiH]1[SiH2][SiH]3[SiH2]2 >> F[Si]12[SiH2][SiH]3[SiH2][SiH]([SiH2][SiH]1[SiH2]3)[SiH2]2 + [H][H]", "free_energy_at_25_C_kJ_per_mol": {"ωB97M-V": -67.8, "PBE0-D3(BJ)": -58.8, "r²SCAN-D4": -73.8, "LC-ωPBE-D3(BJ)": -62.0, "CCSD(T)": -63.7, "ωB97M-V in C-PCM": -72.3}, "energy_without_thermal_terms_by_ωB97M-V_kJ_per_mol": -63.1}, "other_saddles_or_held_points": {"about": "These are the structures' own B3LYP-D4 energies, with no thermal terms, above the reactants' complex. None is on the paths above.", "list": [{"between": ["the reactants' complex", "an adduct"], "is_a_saddle": true, "energy_kJ_per_mol": 97.3, "changing_bonds_ang": ["Si–F 1.80", "F–H 2.73", "O–H 1.02"]}]}, "starts_in_the_search": 8793, "doubts": ["Some of these results are doubtful; see the notes after them."], "series": ["Si–H on cages cut from silicon, in which what changes is the site", "Si–H on the dimer of a nine-atom cage cut from Si(100) and capped with H with each etchant"], "structures_ang": {"the separate cluster": ["Si 0.179 0.973 -2.211", "Si -1.474 -0.580 -1.582", "Si -2.588 0.202 0.332", "Si -0.836 0.200 1.903", "Si 0.384 2.157 1.434", "Si 1.636 1.467 -0.430", "Si 2.528 -0.532 0.420", "Si 0.584 -1.581 1.232", "Si -0.446 -2.489 -0.679", "H 0.963 0.425 -3.353", "H -0.476 2.228 -2.677", "H -2.379 -0.870 -2.729", "H -3.673 -0.747 0.709", "H -3.185 1.555 0.165", "H -1.294 0.101 3.315", "H 1.299 2.521 2.551", "H -0.507 3.316 1.160", "H 2.668 2.452 -0.860", "H 3.221 -1.360 -0.605", "H 3.495 -0.233 1.513", "H 0.843 -2.577 2.307", "H 0.540 -3.127 -1.593", "H -1.480 -3.500 -0.323"], "the reactants' complex": ["Si -2.172 -2.635 -2.201", "Si -0.857 -0.683 -2.263", "Si 0.892 -0.893 -0.709", "Si -0.316 -0.972 1.306", "Si -1.085 -3.193 1.435", "Si -2.926 -3.111 -0.022", "Si -4.025 -1.234 0.866", "Si -2.265 0.328 0.922", "H -2.462 1.422 1.912", "Si -2.091 1.071 -1.305", "F 3.968 2.487 -1.442", "O 4.514 0.908 0.236", "O 1.511 3.166 -1.283", "O 0.749 2.569 0.958", "O 2.796 1.373 2.264", "H -1.375 -3.788 -2.708", "H -3.346 -2.469 -3.104", "H -0.400 -0.409 -3.655", "H 1.700 -2.128 -0.910", "H 1.803 0.277 -0.790", "H 0.464 -0.546 2.500", "H -0.040 -4.170 1.026", "H -1.542 -3.545 2.808", "H -3.753 -4.351 -0.020", "H -5.167 -0.761 0.037", "H -4.536 -1.550 2.229", "H -3.431 1.244 -1.929", "H -1.352 2.357 -1.427", "H 2.478 2.893 -1.378", "H 4.363 0.006 -0.092", "H 4.213 1.760 -0.689", "H 3.890 1.028 1.004", "H 1.162 2.897 -0.261", "H 0.998 2.650 -1.930", "H 0.462 3.353 1.452", "H 1.488 2.159 1.482", "H 2.482 0.574 2.720", "H 3.208 1.916 2.957"], "saddle 1": ["Si 1.268 -3.834 1.349", "Si -0.578 -2.541 2.015", "Si 0.250 -0.465 2.729", "Si 1.022 0.398 0.683", "Si 3.115 -0.619 0.335", "Si 2.471 -2.765 -0.366", "Si 0.922 -2.256 -2.061", "Si -0.293 -0.462 -1.105", "H 0.602 0.542 -2.137", "Si -1.850 -1.815 0.172", "F -1.598 0.405 -1.822", "O -0.299 4.050 -0.720", "O -2.453 2.592 -0.615", "O -3.026 1.838 1.726", "O 0.694 2.677 -2.759", "H 2.156 -4.083 2.521", "H 0.809 -5.164 0.855", "H -1.345 -3.266 3.070", "H 1.331 -0.553 3.750", "H -0.847 0.367 3.303", "H 1.109 1.886 0.664", "H 3.882 0.057 -0.750", "H 3.968 -0.625 1.556", "H 3.608 -3.623 -0.811", "H 1.620 -1.880 -3.323", "H 0.062 -3.437 -2.359", "H -3.008 -1.059 0.753", "H -2.450 -2.970 -0.562", "H 0.275 3.964 0.062", "H -0.429 5.004 -0.854", "H -1.640 3.199 -0.600", "H 0.089 2.790 -3.515", "H -2.195 1.782 -1.129", "H -2.668 2.287 0.361", "H -3.259 0.894 1.695", "H -2.262 1.886 2.325", "H 0.619 1.559 -2.430", "H 0.330 3.238 -2.006"], "the products' complex": ["Si 0.321 -1.530 3.644", "Si 0.530 -2.130 1.375", "Si -1.378 -1.327 0.262", "Si -1.050 0.998 0.449", "Si -1.844 1.505 2.606", "Si -0.032 0.782 3.920", "Si 1.692 1.979 2.855", "Si 1.305 1.281 0.641", "H -4.257 -0.313 -1.593", "Si 2.268 -0.856 0.434", "F 1.903 2.362 -0.463", "O 0.307 -0.026 -2.545", "O 0.829 -2.501 -3.035", "O 2.208 1.568 -3.183", "O -1.965 0.648 -3.537", "H -0.824 -2.272 4.241", "H 1.554 -1.923 4.383", "H 0.744 -3.598 1.251", "H -1.450 -1.810 -1.140", "H -2.626 -1.735 0.962", "H -1.651 1.811 -0.639", "H -2.041 2.968 2.801", "H -3.123 0.810 2.911", "H -0.159 1.115 5.366", "H 1.464 3.442 3.010", "H 3.061 1.646 3.328", "H 3.536 -0.956 1.205", "H 2.534 -1.235 -0.977", "H -4.098 0.344 -1.241", "H 1.049 0.598 -2.873", "H 0.530 -1.000 -2.757", "H -0.589 0.225 -2.969", "H 1.678 -2.740 -2.629", "H 0.171 -3.042 -2.567", "H 1.992 2.212 -3.877", "H 2.289 2.089 -2.363", "H -2.199 0.165 -4.346", "H -2.678 0.447 -2.908"]}, "notes_on_the_results": {"doubts": ["For the products' complex: a further imaginary mode of 101i cm⁻¹ remained, though it was pushed along that mode and relaxed again."]}, "run_times": ["search by a learned potential (OrbMol-v2) plus a model of solvation (38 atoms): 930 s on 32 vCPUs (AMD EPYC).", "convergence of saddles, with the descents to their ends, by B3LYP-D4 in C-PCM water, in PySCF, 3 runs (38 atoms): 2,763 to 15,973 s each on 16 vCPUs (AMD EPYC, Intel Xeon).", "relaxation of the lowest candidates by B3LYP-D4 in C-PCM water, in PySCF, 5 runs (23 to 38 atoms): 46 to 2,368 s each on 16 vCPUs (AMD EPYC).", "vibrations by B3LYP-D4 in C-PCM water, in PySCF, 8 runs (23 to 38 atoms): 396 to 2,086 s each on 32 vCPUs (AMD EPYC, Intel Xeon).", "search by a learned potential (OrbMol-v2) plus a model of solvation, 3 runs (15 to 23 atoms): 33 to 392 s each on 16 vCPUs (AMD EPYC).", "relaxation of the lowest candidates by B3LYP-D4 in C-PCM water, in PySCF, 3 runs (2 to 15 atoms): 12 to 165 s each on 4 vCPUs (AMD EPYC, Intel Xeon).", "vibrations by B3LYP-D4 in C-PCM water, in PySCF, 3 runs (2 to 15 atoms): 4 to 311 s each on 4 vCPUs (AMD EPYC).", "search by a learned potential (OrbMol-v2) plus a model of solvation, 2 runs (2 atoms): 11 to 13 s each on 4 vCPUs (AMD EPYC).", "def2-TZVPD single points in PySCF, in four functionals in SMD water, and in ωB97M-V also in C-PCM and a vacuum, 3 runs (38 atoms): 1,341 to 1,554 s each on 8 vCPUs (AMD EPYC).", "def2-TZVPD single points in PySCF, in four functionals in SMD water, and in ωB97M-V also in C-PCM and a vacuum, 5 runs (2 to 23 atoms): 5 to 655 s each on 4 vCPUs (AMD EPYC, Intel Xeon)."]}